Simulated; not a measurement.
{"formula": "HfTaCAs", "space_group": "P-6m2", "property": "electric field gradients and quadrupole couplings", "method": {"name": "r²SCAN", "program": "dft", "known_error": "In our tests on 74 crystals, 83 quadrupole couplings of various elements lay typically 10% from the measured ones, and within 25% four times in five, though small ones can be far off."}, "notes": ["The gradients are for atoms at rest. Vzz is the tensor's principal value of largest size. A coupling is the size of eQVzz/h, for the isotope's tabulated quadrupole moment Q (Stone, IAEA, INDC(NDS)-0833, 2021). A site's number counts its element's sites in the structure's order.", "Spin–orbit coupling is left out, which can move the gradients at and beside Hf and Ta. In our tests it moved some heavy elements' by next to nothing, and Bi's in Bi₂Se₃ by over half."], "caution": "Some of these results are doubtful; see the notes after them.", "structure": {"cell": {"a": 3.369, "c": 12.094}, "sites": [["Hf", "2g", 0, 0, 0.3449], ["Ta", "2h", "1/3", "2/3", 0.149], ["C", "2i", "2/3", "1/3", 0.2438], ["As", "1a", 0, 0, 0], ["As", "1d", "1/3", "2/3", 0.5]], "relaxed_in": "r²SCAN", "starting_structure": "a calculated one from the Open Quantum Materials Database"}, "values": {"sites": {"Hf": {"Vzz_1e21_V_per_m2": 0.62, "asymmetry": 0.0, "isotope": "177Hf", "quadrupole_coupling_size_MHz": 50.4, "highest_NQR_line_MHz": 10.8}, "Ta": {"Vzz_1e21_V_per_m2": -3.65, "asymmetry": 0.0, "isotope": "181Ta", "quadrupole_coupling_size_MHz": 279, "highest_NQR_line_MHz": 59.9}, "C": {"Vzz_1e21_V_per_m2": -0.01}, "As1": {"Vzz_1e21_V_per_m2": -2.1, "asymmetry": 0.0, "Vzz_axis": "along c", "isotope": "75As", "quadrupole_coupling_size_MHz": 15.8, "highest_NQR_line_MHz": 7.88}, "As2": {"Vzz_1e21_V_per_m2": -0.89, "asymmetry": 0.0, "Vzz_axis": "along c", "isotope": "75As", "quadrupole_coupling_size_MHz": 6.68, "highest_NQR_line_MHz": 3.34}}}, "ground_state": {"method": "r²SCAN", "program": "dft", "energy_above_hull_meV_per_atom": 13, "magnetic_order": "none"}, "notes_on_the_results": {"notes": ["By Löwdin's projections, As1's p orbital along the axis of Vzz holds 1.29 electrons, and the two across it 1.24 each on average; As2's p orbital along the axis of Vzz holds 1.31 electrons, and the two across it 1.26 each on average. These counts move charge from anions to cations, so they compare only between sites with like neighbours, and to about 0.03 electron. In our tests an imbalance of under 0.2 electron followed the gradient poorly.", "At Hf, Ta and C, a coarser mesh of k-points may change the gradient by up to a quarter, or by 0.04 × 10²¹ V/m² where it is small.", "At C the asymmetry comes out as 0.00. Only Vzz is given as a value, and it shows only that the gradient is near zero, since in a metal so small a one may be mostly the k-mesh's noise.", "The remaining notes are on the crystal's structure and ground state.", "Another structure of this formula, one from OQMD in space group P-3m1, lies 13 meV per atom below the crystal."]}, "run_times": {"this_property": ["r²SCAN single point with electric field gradients (8 atoms, 4,032 k-points): 12 s on 16 vCPUs (AMD EPYC).", "r²SCAN single point with electric field gradients (8 atoms, 2,166 k-points): 67 s on 4 vCPUs (Intel Xeon).", "r²SCAN single point (8 atoms, 900 k-points): 62 s on 4 vCPUs (Intel Xeon).", "Together these used 12 vCPU-minutes."]}}